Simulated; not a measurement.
{"series": "Permittivity and gap: perovskite SrMO₃ with 1 N for O and 1 F for O in 8 formula units, in the lowest arrangement found, stress-free", "what_changes": "M", "about": "These values are gathered from the members' own records, and the series may have further members that aren't given here. A pair of members is compared in the methods that have both. The methods disagree on it if two put it in opposite orders, each by more than any stated margin, and it's otherwise too close to tell if one is within that margin. Signs are counted likewise. A percentage is null where the mean size is within the margin. Agreement between methods doesn't show that they're right.", "quantities": [{"quantity": "1000 over the mean static permittivity", "methods_and_checks": [{"for": ["Hf", "Zr"], "about": "DFT in VASP at 0 K, in small ordered cells, from structures that the learned potential PET-MAD proposed. Each functional has its own relaxations. A ferroelectric cell's permittivity is that of one frozen domain. So a dopant or strain that makes it more polar can lower it here, and yet raise it at room temperature, by bringing the Curie point nearer. No such permittivity has a check against measurements. Of the checks against measurements that bear on such cells, r²SCAN+rVV10 passed 2 and missed 1, as the members' records say. It missed the check of changes with doping and alloying. A doped cell is one arrangement in one shape of cell, either of which can decide the sign of a change."}, {"for": ["Ti"], "about": "DFT in VASP at 0 K, in small ordered cells, from structures that the learned potential PET-MAD proposed. Each functional has its own relaxations. A ferroelectric cell's permittivity is that of one frozen domain. So a dopant or strain that makes it more polar can lower it here, and yet raise it at room temperature, by bringing the Curie point nearer. No such permittivity has a check against measurements. Of the checks against measurements that bear on such cells, r²SCAN+rVV10 passed 2 and missed 3, as the members' records say. It missed the check of changes with doping and alloying. A doped cell is one arrangement in one shape of cell, either of which can decide the sign of a change. Undoped SrTiO₃ is slightly ferroelectric here in r²SCAN+rVV10 and PBEsol, but not in the LDA, so a change that undoes this can raise its permittivity. The real crystal isn't polar even when cold, because of its ions' quantum motion, which is left out here."}], "members": [{"member": "Hf", "note": "By formal charges, its ions' shifts give a polarisation in µC/cm² of 1.4 in r²SCAN+rVV10, 1.5 in PBEsol and 1.6 in the LDA.", "r²SCAN+rVV10": 37.5, "PBEsol": 34.6, "LDA": 37.3}, {"member": "Ti", "note": "By formal charges, its ions' shifts give a polarisation in µC/cm² of 9.3 in r²SCAN+rVV10, 11.2 in PBEsol and 4.9 in the LDA. In r²SCAN+rVV10 a direction is too flat to resolve, so the value may be as low as 0. Its own record lists a doubt.", "r²SCAN+rVV10": 3.7, "PBEsol": 3.3, "LDA": 3.9}, {"member": "Zr", "note": "By formal charges, its ions' shifts give a polarisation in µC/cm² of 1.5 in r²SCAN+rVV10, 1.6 in PBEsol and 1.7 in the LDA. Its own record lists a doubt.", "r²SCAN+rVV10": 30.8, "PBEsol": 28.1, "LDA": 32.0}], "agreement": {"margin": 0.5, "all methods": {"on_each_member's_sign": {"agree": 3, "disagree": 0}, "on_each_pair's_order": {"agree": 3, "disagree": 0}}, "PBEsol against r²SCAN+rVV10": {"on_each_member's_sign": {"agree": 3, "disagree": 0}, "on_each_pair's_order": {"agree": 3, "disagree": 0}, "mean_difference": -2.0, "mean_absolute_difference_as_percent_of_the_mean_size": 8.3, "mean_absolute_difference_in_changes_between_members_as_percent_of_their_mean_size": 7.4}, "LDA against r²SCAN+rVV10": {"on_each_member's_sign": {"agree": 3, "disagree": 0}, "on_each_pair's_order": {"agree": 3, "disagree": 0}, "mean_difference": 0.4, "mean_absolute_difference_as_percent_of_the_mean_size": 2.2, "mean_absolute_difference_in_changes_between_members_as_percent_of_their_mean_size": 4.1}}}, {"quantity": "the permittivity between fields of ±1 MV/cm along the most polarisable axis", "methods_and_checks": [{"for": ["Hf", "Zr"], "about": "DFT in VASP at 0 K, in small ordered cells, from structures that the learned potential PET-MAD proposed. Each functional has its own relaxations. For such cells it has no check against measurements. A doped cell is one arrangement in one shape of cell, either of which can decide the sign of a change."}, {"for": ["Ti"], "about": "DFT in VASP at 0 K, in small ordered cells, from structures that the learned potential PET-MAD proposed. Each functional has its own relaxations. Of the checks against measurements that bear on such cells, r²SCAN+rVV10 passed none and missed 1, as the members' records say. A doped cell is one arrangement in one shape of cell, either of which can decide the sign of a change."}], "members": [{"member": "Hf", "r²SCAN+rVV10": 27.2, "PBEsol": 29.5, "LDA": 27.0}, {"member": "Ti", "note": "The field switches it in r²SCAN+rVV10. Its own record lists a doubt.", "r²SCAN+rVV10": 174.0, "PBEsol": 196.0, "LDA": 160.0}, {"member": "Zr", "note": "Its own record lists a doubt.", "r²SCAN+rVV10": 32.8, "PBEsol": 36.4, "LDA": 32.9}], "agreement": {"margin": 4.8, "all methods": {"on_each_member's_sign": {"agree": 3, "disagree": 0}, "on_each_pair's_order": {"agree": 3, "disagree": 0}}, "PBEsol against r²SCAN+rVV10": {"on_each_member's_sign": {"agree": 3, "disagree": 0}, "on_each_pair's_order": {"agree": 3, "disagree": 0}, "mean_difference": 9.3, "mean_absolute_difference_as_percent_of_the_mean_size": 11.9, "mean_absolute_difference_in_changes_between_members_as_percent_of_their_mean_size": 13.4}, "LDA against r²SCAN+rVV10": {"on_each_member's_sign": {"agree": 3, "disagree": 0}, "on_each_pair's_order": {"agree": 3, "disagree": 0}, "mean_difference": -4.7, "mean_absolute_difference_as_percent_of_the_mean_size": 6.1, "mean_absolute_difference_in_changes_between_members_as_percent_of_their_mean_size": 9.6}}}, {"quantity": "the gap, in eV", "methods_and_checks": ["DFT in VASP at 0 K, in small ordered cells, from structures that the learned potential PET-MAD proposed. Each functional has its own relaxations, but for the hybrids and any G₀W₀, which are on the r²SCAN+rVV10 structures. Of the checks against measurements that bear on such cells, HSE06 passed 1 and missed none, as the members' records say. A doped cell is one arrangement in one shape of cell, either of which can decide the sign of a change."], "members": [{"member": "Hf", "r²SCAN+rVV10": 4.1, "PBEsol": 3.6, "LDA": 3.55, "HSE06": 5.04, "dielectric-dependent hybrid": 5.58}, {"member": "Ti", "note": "Its own record lists a doubt.", "r²SCAN+rVV10": 2.2, "PBEsol": 1.87, "LDA": 1.78, "HSE06": 3.23, "dielectric-dependent hybrid": 3.23}, {"member": "Zr", "note": "Its own record lists a doubt.", "r²SCAN+rVV10": 3.71, "PBEsol": 3.23, "LDA": 3.22, "HSE06": 4.63, "dielectric-dependent hybrid": 5.08}], "agreement": {"margin": 0.02, "all methods": {"on_each_member's_sign": {"agree": 3, "disagree": 0}, "on_each_pair's_order": {"agree": 3, "disagree": 0}}, "PBEsol against r²SCAN+rVV10": {"on_each_member's_sign": {"agree": 3, "disagree": 0}, "on_each_pair's_order": {"agree": 3, "disagree": 0}, "mean_difference": -0.437, "mean_absolute_difference_as_percent_of_the_mean_size": 13.1, "mean_absolute_difference_in_changes_between_members_as_percent_of_their_mean_size": 8.9}, "LDA against r²SCAN+rVV10": {"on_each_member's_sign": {"agree": 3, "disagree": 0}, "on_each_pair's_order": {"agree": 3, "disagree": 0}, "mean_difference": -0.487, "mean_absolute_difference_as_percent_of_the_mean_size": 14.6, "mean_absolute_difference_in_changes_between_members_as_percent_of_their_mean_size": 6.8}, "HSE06 against r²SCAN+rVV10": {"on_each_member's_sign": {"agree": 3, "disagree": 0}, "on_each_pair's_order": {"agree": 3, "disagree": 0}, "mean_difference": 0.963, "mean_absolute_difference_as_percent_of_the_mean_size": 28.9, "mean_absolute_difference_in_changes_between_members_as_percent_of_their_mean_size": 5.8}, "dielectric-dependent hybrid against r²SCAN+rVV10": {"on_each_member's_sign": {"agree": 3, "disagree": 0}, "on_each_pair's_order": {"agree": 3, "disagree": 0}, "mean_difference": 1.29, "mean_absolute_difference_as_percent_of_the_mean_size": 38.8, "mean_absolute_difference_in_changes_between_members_as_percent_of_their_mean_size": 23.7}}}]}